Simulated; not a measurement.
{"material": "amorphous SiO₂/largely crystalline HfO₂ with an oxide layer of 75% Sr and 25% Nd", "family": "dipole layers between amorphous silica and largely crystalline hafnia", "design": {"dopant": "Nd", "codopant": "Sr", "share": 75}, "added_cations_1e14_per_cm2": {"Nd": 1.81, "Sr": 5.44}, "method": "Learned potentials made this structure. NEP89 quenched the two films, and PET-MAD relaxed them, and then, with every mass set to 25 u, melted the middle of the stack at 5000 K, held it at 3200 K for 4.5 ps, cooled it to 1400 K in 9 ps and then to 100 K, and relaxed it. r²SCAN in our DFT code at 500 eV (PAW, Γ point, dipole correction) then relaxed it for up to 12 steps, towards 0.12 eV/Å. Atoms tagged 0 stayed where the potentials put them, and those tagged 2 moved as one body. The undoped stacks' and crystalline oxides' values were calculated beforehand in our DFT code, with the same PAW files. A threshold shift is the vacuum step of a blank, which is the same stack with a layer of HfO₂, less this stack's. The learned potential is poor for open 4f shells, so it melted La in place of Nd, and only the DFT relaxation tells the two apart. There Nd is trivalent, with its 4f electrons held in the core, so their levels are left out of the gap.", "check_against_measurements": "This method missed its check: for six elements, differences between mean shifts were 0.32 V off, where 0.25 was allowed and predicting no change gives 0.44. That supports a large change's direction, and not its size. The other quantities are unchecked. No measured shift was compared for Nd. Measured with Sr alone, in other stacks: the most negative of five caps of unknown dose (Kirsch et al., Applied Physics Letters, 2008), whose shifts were 0.25 to 0.6 V in size (Sivasubramani et al., VLSI Symposium 2007).", "limits": "There is no silicon channel, gate metal or fixed charge, and the layer was put at the interface by hand. The potentials have no explicit long-range electrostatics. PET-MAD's energies favour large dipoles more than r²SCAN's do, so it probably exaggerates differences between layers. The slab's free faces can set its gap. The melt's height is fixed by an assumed volume for each oxide, which the added thickness mostly repeats.", "note": "This is one small glass. Its step scatters from glass to glass by 0.6 to 1.2 V, depending on the layer, so only the mean of many is a prediction. A state's shares are as our DFT code divides it among the atoms, and another division would give other shares.", "caution": "Some of these results are doubtful; see the notes after them.", "zero_of_the_shifts": "The blank only adds HfO₂ to HfO₂, which should shift nothing, yet its vacuum step lies 0.26 ± 0.05 V from that of the stack with no layer, for an unknown cause. So the zero of these shifts is unsure by about that much, and those from the blank were mostly more negative than the measured ones.", "threshold_shift_of_all_cells_V": {"mean": -0.955, "standard_error": 0.083, "cells": 128, "mean_from_the_stack_with_no_layer": -0.69}, "r2SCAN": {"vacuum_step_hafnia_less_silica_eV": -0.723, "slab_gap_eV": 4.155, "highest_filled_state_shares": {"Si": 0.02, "O": 0.95, "Hf": 0.0, "Sr": 0.02, "Nd": 0.01}, "lowest_empty_state_shares": {"Si": 0.01, "O": 0.5, "Hf": 0.4, "Sr": 0.06, "Nd": 0.04}, "threshold_shift_V": -0.518, "largest_force_left_eV_per_angstrom": 0.097, "dopants": {"Nd": {"effective_coordination_number": 5.1, "oxygen_bond_angstrom": 2.37, "share_of_its_oxygens_on_Si": 0.33, "share_of_its_oxygens_on_Hf": 0.67}, "Sr": {"effective_coordination_number": 5.25, "oxygen_bond_angstrom": 2.507, "share_of_its_oxygens_on_Si": 0.58, "share_of_its_oxygens_on_Hf": 0.46}}, "Si_O_Si_bridges": 42, "oxygens_on_one_Si": 12, "O_O_bonds": 0}, "structure_from_the_learned_potentials": {"cell_angstrom": [10.5, 10.5, 29.0], "elements": "Si Si O O O O Si Si O Si Si Si O O Si O O O O O Si Si Si O Si Si O O Si Si O Si O O O O O Si Si O O O O O O O O O O O Si O Si O O O Si O O O Si O O O O O O O O Si Si O O O O O Hf Hf Hf O O O Hf O O O O O Hf O Hf O Hf O O O O Hf O O Hf O Hf Hf Hf O O Hf Hf O Hf O O O O O Hf O O O O O Hf Hf Hf O Hf O Hf O O O O O O Hf O O O O O Hf O Hf O Sr O Sr O O O O O Sr Sr O Sr Sr Nd Nd O", "tags": "11101110100010000010101010011111000100001110011001001010010111100110010111211111121212222121212112221222111211222212111221212112221111222222112111111111111111111", "positions_angstrom": [[0.707, 5.169, 14.44], [7.989, 1.188, 9.129], [1.7, 5.671, 9.447], [2.651, 1.291, 7.169], [0.12, 3.676, 14.568], [8.268, 9.785, 12.001], [4.506, 8.99, 12.727], [8.625, 1.405, 6.06], [9.361, 1.31, 13.314], [2.862, 2.906, 7.1], [1.826, 6.92, 8.453], [10.411, 3.842, 6.01], [4.152, 8.088, 14.031], [6.499, 3.457, 7.333], [7.624, 4.631, 7.377], [4.256, 3.054, 6.178], [7.015, 5.874, 6.553], [8.949, 10.359, 5.637], [6.034, 8.46, 12.36], [7.37, 8.236, 5.512], [7.973, 0.579, 12.966], [3.783, 0.12, 7.207], [2.696, 4.47, 9.865], [3.461, 9.398, 6.176], [7.512, 8.358, 11.822], [7.291, 8.768, 8.718], [8.755, 1.414, 7.703], [4.846, 5.066, 15.409], [6.801, 2.674, 11.114], [7.902, 5.204, 10.508], [0.129, 5.608, 12.945], [3.829, 4.565, 14.248], [2.096, 7.242, 5.306], [6.136, 8.044, 7.828], [7.091, 1.838, 5.574], [3.823, 2.97, 14.079], [9.135, 4.276, 6.923], [0.604, 6.722, 5.794], [6.324, 7.329, 6.364], [3.176, 3.6, 8.558], [4.423, 0.026, 13.187], [2.333, 5.243, 14.534], [6.795, 2.219, 9.58], [7.843, 4.937, 8.941], [9.776, 2.42, 5.428], [7.628, 8.104, 10.168], [1.787, 8.342, 9.294], [1.421, 3.504, 6.593], [3.222, 7.095, 7.629], [9.337, 5.854, 10.79], [3.409, 7.758, 6.151], [8.639, 8.682, 7.759], [5.076, 5.041, 11.451], [4.869, 7.239, 5.642], [3.788, 8.791, 11.202], [10.0, 7.893, 5.529], [8.78, 8.806, 6.11], [2.055, 0.156, 10.574], [7.026, 10.352, 8.966], [8.386, 7.248, 12.652], [9.887, 6.768, 12.067], [4.035, 5.318, 10.28], [2.071, 3.544, 10.998], [5.224, 0.85, 6.982], [3.758, 9.966, 8.668], [6.489, 5.788, 11.094], [4.451, 5.315, 12.89], [0.204, 5.249, 5.173], [0.657, 6.54, 7.411], [2.897, 9.435, 9.982], [5.748, 2.313, 6.461], [9.112, 1.286, 10.246], [3.602, 2.455, 19.982], [6.123, 2.406, 20.097], [7.854, 2.448, 23.821], [6.864, 1.527, 12.211], [7.436, 5.9, 18.526], [4.784, 4.188, 19.691], [4.685, 7.725, 19.646], [3.432, 4.192, 18.081], [0.523, 9.443, 19.999], [2.604, 5.952, 23.815], [10.209, 7.539, 19.756], [10.296, 2.45, 23.764], [7.664, 2.229, 16.443], [7.856, 5.946, 23.816], [2.597, 9.451, 23.819], [10.249, 7.703, 21.807], [9.0, 7.699, 23.394], [0.614, 7.245, 17.953], [6.413, 9.447, 22.294], [0.958, 2.484, 20.162], [9.001, 0.696, 23.396], [0.992, 5.934, 20.145], [7.527, 4.194, 22.004], [3.605, 5.97, 19.918], [8.67, 7.977, 18.57], [3.748, 0.698, 23.394], [5.0, 0.697, 21.809], [7.529, 0.695, 22.008], [2.232, 2.527, 18.468], [5.0, 7.696, 21.807], [3.748, 7.7, 23.391], [3.75, 4.199, 23.396], [10.192, 0.844, 19.644], [8.611, 0.399, 18.494], [3.445, 1.045, 17.845], [1.164, 5.952, 22.288], [7.203, 9.467, 18.244], [6.13, 5.967, 20.156], [6.414, 5.946, 22.293], [7.528, 7.699, 22.006], [5.0, 4.198, 21.811], [10.251, 0.698, 21.808], [7.762, 6.373, 16.557], [10.296, 5.951, 23.761], [2.252, 5.851, 18.406], [6.041, 7.675, 18.13], [6.204, 9.424, 20.124], [2.278, 7.703, 22.0], [2.279, 0.702, 22.003], [8.666, 4.225, 18.086], [6.413, 2.444, 22.294], [7.43, 2.462, 18.424], [1.161, 9.452, 22.289], [7.891, 9.106, 16.398], [4.67, 0.7, 19.569], [10.292, 9.452, 23.764], [1.164, 2.451, 22.291], [2.602, 2.451, 23.82], [0.718, 1.157, 17.958], [8.924, 2.483, 19.864], [8.928, 5.894, 19.95], [5.381, 3.412, 11.377], [5.038, 9.447, 23.762], [9.001, 4.196, 23.392], [5.044, 2.447, 23.768], [5.046, 5.951, 23.767], [7.849, 9.448, 23.827], [2.278, 4.201, 22.004], [0.925, 4.209, 18.14], [10.05, 4.185, 19.635], [10.25, 4.197, 21.806], [9.515, 7.676, 16.55], [6.201, 4.219, 18.239], [10.35, 3.109, 11.964], [0.07, 9.242, 16.059], [8.512, 4.325, 15.599], [3.642, 9.43, 19.609], [10.402, 6.178, 15.455], [3.456, 7.322, 17.675], [6.05, 0.672, 18.04], [0.27, 7.992, 11.735], [5.288, 1.301, 15.209], [3.477, 1.747, 11.892], [7.995, 3.771, 11.349], [2.025, 9.472, 17.628], [10.348, 9.734, 10.334], [9.233, 0.594, 15.735], [5.22, 7.181, 15.804], [7.305, 0.204, 14.368]]}, "structure_after_r2SCAN": {"cell_angstrom": [10.5, 10.5, 29.0], "elements": "Si Si O O O O Si Si O Si Si Si O O Si O O O O O Si Si Si O Si Si O O Si Si O Si O O O O O Si Si O O O O O O O O O O O Si O Si O O O Si O O O Si O O O O O O O O Si Si O O O O O Hf Hf Hf O O O Hf O O O O O Hf O Hf O Hf O O O O Hf O O Hf O Hf Hf Hf O O Hf Hf O Hf O O O O O Hf O O O O O Hf Hf Hf O Hf O Hf O O O O O O Hf O O O O O Hf O Hf O Sr O Sr O O O O O Sr Sr O Sr Sr Nd Nd O", "tags": "11101110100010000010101010011111000100001110011001001010010111100110010111211111121212222121212112221222111211222212111221212112221111222222112111111111111111111", "positions_angstrom": [[0.711, 4.95, 14.198], [8.018, 1.164, 9.128], [1.741, 5.683, 9.461], [2.651, 1.291, 7.169], [0.143, 3.454, 14.246], [8.151, 9.721, 11.833], [4.495, 8.93, 12.673], [8.625, 1.405, 6.06], [9.431, 1.048, 13.25], [2.862, 2.906, 7.1], [1.826, 6.92, 8.453], [10.411, 3.842, 6.01], [4.044, 8.132, 14.006], [6.499, 3.457, 7.333], [7.624, 4.631, 7.377], [4.256, 3.054, 6.178], [7.015, 5.874, 6.553], [8.949, 10.359, 5.637], [5.997, 8.255, 12.372], [7.37, 8.236, 5.512], [7.976, 0.469, 12.875], [3.783, 0.12, 7.207], [2.751, 4.49, 9.865], [3.461, 9.398, 6.176], [7.47, 8.249, 11.784], [7.291, 8.768, 8.718], [8.755, 1.414, 7.703], [4.842, 4.874, 15.291], [6.925, 2.727, 11.101], [7.979, 5.25, 10.485], [0.182, 5.476, 12.718], [3.837, 4.423, 14.114], [2.096, 7.242, 5.306], [6.136, 8.044, 7.828], [7.091, 1.838, 5.574], [3.857, 2.85, 13.855], [9.135, 4.276, 6.923], [0.604, 6.722, 5.794], [6.324, 7.329, 6.364], [3.176, 3.6, 8.558], [4.53, -0.01, 13.01], [2.325, 5.052, 14.404], [6.869, 2.233, 9.58], [7.843, 4.937, 8.941], [9.776, 2.42, 5.428], [7.569, 8.026, 10.126], [1.76, 8.346, 9.27], [1.421, 3.504, 6.593], [3.222, 7.095, 7.629], [9.371, 6.008, 10.646], [3.409, 7.758, 6.151], [8.639, 8.682, 7.759], [5.14, 5.054, 11.41], [4.869, 7.239, 5.642], [3.782, 8.726, 11.145], [10.0, 7.893, 5.529], [8.78, 8.806, 6.11], [2.038, 0.13, 10.565], [7.026, 10.352, 8.966], [8.431, 7.208, 12.619], [9.951, 6.749, 12.014], [4.12, 5.318, 10.217], [2.178, 3.542, 10.999], [5.224, 0.85, 6.982], [3.758, 9.966, 8.668], [6.567, 5.794, 11.118], [4.472, 5.315, 12.834], [0.204, 5.249, 5.173], [0.657, 6.54, 7.411], [2.883, 9.414, 9.964], [5.748, 2.313, 6.461], [9.164, 1.241, 10.223], [3.545, 2.15, 19.569], [6.066, 2.105, 19.714], [7.788, 2.156, 23.42], [6.988, 1.602, 12.215], [7.399, 5.614, 18.161], [4.724, 3.897, 19.299], [4.622, 7.435, 19.249], [3.397, 3.899, 17.69], [0.492, 9.165, 19.625], [2.539, 5.66, 23.413], [10.199, 7.262, 19.36], [10.23, 2.159, 23.362], [7.633, 1.995, 16.122], [7.79, 5.654, 23.415], [2.532, 9.16, 23.417], [10.184, 7.411, 21.406], [8.935, 7.408, 22.992], [0.613, 6.987, 17.571], [6.348, 9.156, 21.892], [0.93, 2.184, 19.746], [8.936, 0.405, 22.994], [0.954, 5.634, 19.741], [7.461, 3.902, 21.603], [3.545, 5.678, 19.526], [8.643, 7.718, 18.214], [3.682, 0.407, 22.993], [4.934, 0.406, 21.408], [7.463, 0.403, 21.606], [2.192, 2.237, 18.044], [4.935, 7.405, 21.406], [3.682, 7.409, 22.99], [3.685, 3.908, 22.994], [10.18, 0.551, 19.242], [8.588, 0.108, 18.11], [3.432, 0.78, 17.39], [1.099, 5.661, 21.886], [7.164, 9.187, 17.894], [6.071, 5.692, 19.759], [6.348, 5.655, 21.891], [7.462, 7.407, 21.604], [4.934, 3.906, 21.409], [10.186, 0.407, 21.407], [7.69, 6.098, 16.18], [10.231, 5.66, 23.36], [2.225, 5.568, 17.992], [6.019, 7.406, 17.763], [6.142, 9.146, 19.738], [2.212, 7.411, 21.598], [2.214, 0.41, 21.601], [8.632, 3.957, 17.712], [6.348, 2.153, 21.893], [7.406, 2.197, 18.083], [1.096, 9.16, 21.887], [7.835, 8.811, 16.05], [4.624, 0.41, 19.172], [10.226, 9.16, 23.362], [1.099, 2.159, 21.889], [2.537, 2.16, 23.418], [0.662, 0.865, 17.518], [8.908, 2.197, 19.479], [8.9, 5.623, 19.555], [5.498, 3.447, 11.353], [4.973, 9.156, 23.36], [8.936, 3.904, 22.99], [4.979, 2.156, 23.366], [4.981, 5.66, 23.366], [7.784, 9.156, 23.425], [2.213, 3.909, 21.603], [0.892, 3.925, 17.733], [10.024, 3.91, 19.236], [10.185, 3.905, 21.404], [9.465, 7.415, 16.203], [6.171, 3.926, 17.89], [10.472, 2.826, 11.839], [0.031, 8.941, 15.688], [8.461, 4.037, 15.218], [3.594, 9.153, 19.18], [10.34, 5.89, 15.202], [3.469, 7.039, 17.3], [6.017, 0.382, 17.65], [0.337, 8.005, 11.83], [5.27, 1.155, 15.103], [3.627, 1.697, 11.703], [8.138, 3.813, 11.317], [2.057, 9.17, 17.087], [10.344, 9.656, 10.354], [9.193, 0.286, 15.55], [5.305, 6.991, 15.518], [7.261, 0.015, 14.212]]}, "notes_on_the_results": {"known_limit": "Where our DFT code holds a lanthanide's 4f shell in the core, it uses pslibrary's PAW files with an added f projector. That projector was set by agreement with VASP, so a repeat in VASP isn't wholly independent. "}, "run_times": ["melt and quench of 2 cells with the learned potential PET-MAD, 64 runs (161 atoms): 1,930 to 5,712 s each on 4 vCPUs (AMD EPYC, Intel Xeon).", "r²SCAN relaxation in our DFT code, 128 runs (161 atoms): 146 to 1,354 s each on 16 vCPUs (AMD EPYC, Intel Xeon).", "HSE06 single point in our DFT code, 4 runs (161 atoms): 535 to 1,103 s each on 16 vCPUs (AMD EPYC, Intel Xeon)."]}